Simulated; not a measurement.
{"formula": "Cu5Sn", "space_group": "C2", "property": "orbital make-up of the electronic states", "method": {"name": "r²SCAN, with Löwdin's projections of the states", "program": "our DFT code", "known_error": "In our tests on 61 crystals, our DFT code and VASP agreed within 0.05 eV on a centre and 1 point on a share nine times in ten, but another choice of orbitals often changes a share by 10 to 60% of itself, and typically moves a centre by 0.1 eV, or by 0.3 for an early metal's d and 0.7 for a metal's p."}, "notes": ["Our DFT code projects the states on free atoms' orbitals, made orthogonal by Löwdin's method, and our own script averages over energy, so counts and shares are approximate.", "A shell's centre is the mean energy of the middle 80% of its filled states, over all its element's atoms, and its marks are the means around their 10% and 90% points. Its count includes its share of the bonds, so a formally empty shell has one too.", "Energies are from the Fermi level, and states are counted down to −12 eV, or −17 for Sn 5s and Sn 5p. A shell may have gaps between its marks, so its centre is a mean and needn't be a level. Weight in a distant band can pull a mark far out, and the centre too.", "Densities of states are of both spins, and are converged to about 5%, except beside narrow peaks and in dips. Those at the Fermi level are averaged over about 0.1 eV, so beside a steep edge they take in its tail.", "These states are calculated without spin–orbit coupling, which would split Sn 5p.", "The remaining notes are on the crystal's structure and ground state.", "r²SCAN puts grey tin, the reference for Sn, about 0.1 eV per atom too far below white tin, the metal (against the real difference in Mehl et al., arXiv:2010.07168). So a metal's formation energy can be about 0.1 eV too high for each Sn atom, as our fit to measured intermetallics also finds, with a wide scatter. That changes its energy above the hull only where elemental Sn is a competing phase."], "caution": "Some of these results are doubtful; see the notes after them.", "structure": {"cell": {"a": 8.011, "b": 4.579, "c": 5.065, "beta": 121.97}, "sites": [["Cu", "2a", 0, 0, 0], ["Cu", "4c", 0.1604, 0.5157, -0.0009], ["Cu", "4c", 0.1689, 0.6729, 0.504], ["Sn", "2b", 0, 0.1722, 0.5]], "relaxed_in": "r²SCAN", "starting_structure": "a calculated one from the Alexandria database"}, "values": {"filled_shells": {"Cu 3d": {"electrons_per_atom": 9.8, "centre_eV": -3.24, "lower_mark_eV": -4.6, "upper_mark_eV": -2.1}, "Sn 5s": {"electrons_per_atom": 1.5, "centre_eV": -8.56, "lower_mark_eV": -10.7, "upper_mark_eV": -1.8}, "Sn 5p": {"electrons_per_atom": 3.4, "centre_eV": -4.38, "lower_mark_eV": -7.1, "upper_mark_eV": -0.8}}, "states_at_the_fermi_level_per_eV_per_atom": 0.28, "mean_states_per_eV_per_atom_in_ranges_from_the_fermi_level": {"−1.5 to 0 eV": 0.34, "−0.3 to 0 eV": 0.31, "0 to 0.3 eV": 0.25, "0 to 1.5 eV": 0.24}, "shares_at_the_fermi_level_percent": {"Cu 3d": 26, "Sn 5p": 21, "Sn 5s": 5, "the rest": 48}, "states_at_the_fermi_level_per_eV_per_atom_of_its_element": {"Cu 3d": 0.09, "Sn 5s": 0.078, "Sn 5p": 0.36}}, "ground_state": {"method": "r²SCAN", "program": "our DFT code", "energy_above_hull_meV_per_atom": 51, "magnetic_order": "none"}, "notes_on_the_results": {"notes": ["Within 1.5 eV of the Fermi level the density of states, per eV and atom and averaged over about 0.1 eV, is highest (0.50) at the lower end of that range. Within 1.5 eV of the Fermi level it is lowest (0.15) at +1.45 eV.", "The rest of the states lies in shells that aren't named, such as most elements' outer s, or in no orbital, as between the atoms. At the Fermi level it is so large that the named shells are a poor description. Most metals' empty p shells aren't projected on, so their neighbours' counts and shares take in part of that weight.", "The remaining notes are on the crystal's structure and ground state.", "The crystal's structure is within 0.1 Å of space group R32.", "Another structure of this formula, one from our own calculations in space group P-62m, lies 9 meV per atom below the crystal."]}, "run_times": {"this_property": ["Our DFT code, r²SCAN single point with density of states (6 atoms, 9×9×9 k-mesh, 17×17×17 k-mesh for the density of states): 35 s on 16 vCPUs (AMD EPYC)."]}}